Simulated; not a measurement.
{"what": "Modifying a surface, as before an etch: added F, on bare Ge(100), with buckled dimers (p(2×2))", "coverage": "6 F atoms in the cell, which is 4.7 per nm², or 3/4 for each (1×1) cell of the unreconstructed face", "series": "The coverage changes, through 2, 4, 6, 8, 10, 12, 16 and 20 in the cell.", "method": "Plane-wave PAW DFT in our DFT code, with a smooth cutoff centred on 570 eV, a Γ-centred 3×3 mesh, a dipole correction, and Gaussian smearing of 0.02 eV, extrapolated to zero. Slabs and gases were relaxed in r²SCAN+rVV10. RPBE, rev-vdW-DF2 and HSE06 are single points on the r²SCAN+rVV10 structures and lattice, and of those only rev-vdW-DF2 has dispersion. The cell keeps the untreated lattice, so a modified layer can be strained. Energies have no zero-point, thermal or spin–orbit terms, and none is a barrier. Each slab's energy had a search for lower electronic states, spin-polarised ones included (a lighter one in HSE06). Each gas is the lowest of a few shapes, in each functional's own lowest spin, which needn't be the measured ground state.", "starting_surface": "Ge₅₆H₁₆, over 128.0 Å². The slab was cut from the bulk crystal, with 7 atomic layers and an H-capped back. The lowest 2 layers and their H are held. The p(2×2) buckling stands in for the real face's closely related c(4×2).", "search": "Basin hopping with short anneals, on the learned potentials PET-MAD-XS and PET-MAD-S (1.6), which have no spin, tried 5,543 structures, with the added atoms on the surface, in its bonds and beneath it. The lowest structures on like materials, at a lower coverage (repeated at other sites) and with other added elements were also tried here, first on a learned potential. The surface's own atoms could move, but none was added or lost. A structure didn't count if a molecule had come off, if two like added atoms had bonded, if one lay among the held atoms, or if it stood over 6 Å above the starting top. DFT calculated 16 of them and relaxed 9, with PET-MAD-S choosing the optimiser's steps. The lowest in this cell needn't be the real surface's form, nor one that it can reach.", "known_errors": "This kind's check against measurements passed for structures, and missed for energies and levels. In r²SCAN+rVV10, 25 bond lengths of adatoms on metals, Si and Ge were off by a mean 1.3% (0.03 Å), and the commonest site was right in all 30 layers, though for I on Ni(100) the lowest structure was a rebuilt one, and not the measured overlayer. It overbound H, O, Cl and I on metals by a mean 12% of the bond to the free atom (0.41 eV in 14 cases, against a mark of 8%), and by 28% in the four with a halogen. On those 14, rev-vdW-DF2 erred by 12% and RPBE by 5%. They take the lowest calculated coverage, which can be below the measured one. In r²SCAN+rVV10, eight changes of a work function, ionisation energy or electron affinity were off by a mean 38% (0.51 eV, against a mark of 25%), and 11 of 12 measured signs were right. The largest error was 87% (2.6 eV), for O on diamond, where the search found a rebuilt layer that the real surface needn't have. No binding energy was checked on a semiconductor. Against nine measured enthalpies of reactions among main-group gases, the bare electronic energies were off by a mean 2% (0.16 eV) in r²SCAN+rVV10, 8% in RPBE, 5% in rev-vdW-DF2 and 2% in HSE06. Against four of tungsten's fluorides, which also lack spin–orbit coupling, r²SCAN+rVV10 overbound by a mean 7% (0.9 eV). Removal energies haven't been checked against measurements, and aren't etch rates. They can jump by several eV between coverages, with how well the hole heals. Of about 1,600 whose remaining atoms another calculation also reached, a fifth were over 10% lower with the rest in its lowest known form. RPBE's removal energies can be far below the others'. In one test each on Si, TiN and HfO₂, relaxing the slabs in RPBE at its own volume raised them by 1, 5 and 19% (up to 0.65 eV), which closed under a fifth of that difference. A second search, twice as hard and from another seed, ended over 0.05 eV a cell above or below the first in 3 of 78 plain overlayers, and in 33 of 76 rebuilt layers. Those 33 differed by a median 3% of the mean reaction energy (0.04 eV), and four by over 10%. On the same structures and one k-point, VASP differed from our DFT code by a mean 0.7% in both 173 reaction energies (0.01 eV) and 100 removal energies (0.03 eV).", "lowest_structure_in_r²SCAN+rVV10": "The added atoms lie on the surface, and break none of its back bonds.", "reaction_energies_eV (negative is downhill)": [{"reaction": "1/2 F₂(g) → F(surface)", "mean_from_the_starting_surface": {"r²SCAN+rVV10": -3.77, "RPBE": -3.32, "rev-vdW-DF2": -3.48, "HSE06": -3.66}, "methods_on_its_sign": "they agree", "mean_from_4_to_6_in_the_cell": {"r²SCAN+rVV10": -3.72, "RPBE": -3.25, "rev-vdW-DF2": -3.41, "HSE06": -3.61}}, {"reaction": "F(g) → F(surface)", "mean_from_the_starting_surface": {"r²SCAN+rVV10": -4.63, "RPBE": -4.3, "rev-vdW-DF2": -4.65, "HSE06": -4.43}, "methods_on_its_sign": "they agree"}, {"reaction": "HF(g) → F(surface) + 1/2 H₂(g)", "mean_from_the_starting_surface": {"r²SCAN+rVV10": -0.96, "RPBE": -0.62, "rev-vdW-DF2": -0.77, "HSE06": -0.75}, "methods_on_its_sign": "they agree"}], "taking_off_an_atom": {"about": "The energy to take one atom of the surface into the gas, alone or with ligands from within 5 Å. PET-MAD-S ranked up to 12 unlike atoms that have enough within that reach, mostly with only their own and the nearest others, and DFT relaxed what the easiest of those left behind. That had no further search, so each value is an upper bound on its reaction's energy in this cell. A lone atom was taken from a modified site. Bonds and moves are net changes, since a like atom can drop into the hole. Only these products were tried.", "from_this_surface": [{"leaves_as": "GeF(g)", "its_unpaired_electrons_in_r²SCAN+rVV10": 1, "energy_eV": {"r²SCAN+rVV10": 4.36, "RPBE": 3.21, "rev-vdW-DF2": 3.58, "HSE06": 4.27}, "methods_on_the_sign": "they agree", "bonds_cut": {"Ge–Ge": 3}, "its_ligands": "It had 1 of its 1 ligand already.", "atoms_tried": 10, "largest_move_of_the_rest_Å": 2.34}, {"leaves_as": "GeF₂(g)", "its_unpaired_electrons_in_r²SCAN+rVV10": 0, "energy_eV": {"r²SCAN+rVV10": 3.06, "RPBE": 1.57, "rev-vdW-DF2": 2.03, "HSE06": 2.78}, "methods_on_the_sign": "they agree", "bonds_cut": {"Ge–Ge": 3, "Ge–F": 1}, "its_ligands": "It had 1 of its 2 ligands, and took 1 from other atoms.", "atoms_tried": 8, "largest_move_of_the_rest_Å": 0.41}, {"leaves_as": "GeF₄(g)", "its_unpaired_electrons_in_r²SCAN+rVV10": 0, "energy_eV": {"r²SCAN+rVV10": 3.86, "RPBE": 2.72, "rev-vdW-DF2": 3.14, "HSE06": 3.51}, "methods_on_the_sign": "they agree", "bonds_cut": {"Ge–Ge": 3, "Ge–F": 3}, "its_ligands": "It had 1 of its 4 ligands, and took 3 from other atoms.", "atoms_tried": 2, "largest_move_of_the_rest_Å": 0.6, "with_the_rest_in_its_lowest_known_form": {"about": "Another calculation reached a lower structure of the remaining atoms, by taking GeF₂ off the surface with added F (4 in the cell). Getting there from this one may take several hops, which weren't calculated.", "energy_eV": {"r²SCAN+rVV10": 3.72, "RPBE": 2.37, "rev-vdW-DF2": 2.92, "HSE06": 3.35}}}], "from_the_starting_surface": [{"leaves_as": "Ge(g)", "its_unpaired_electrons_in_r²SCAN+rVV10": 2, "energy_eV": {"r²SCAN+rVV10": 5.17, "RPBE": 4.04, "rev-vdW-DF2": 4.58, "HSE06": 4.93}, "methods_on_the_sign": "they agree", "bonds_cut": {"Ge–Ge": 3}, "atoms_tried": 4, "largest_move_of_the_rest_Å": 0.74}]}, "the_modified_layer": {"about": "All in r²SCAN+rVV10, as means over each group. For the surface's own atoms, two numbers are the values before and after the modification. Bonds are judged by distance. A back bond joins two of the starting surface's atoms, other than H and terminal groups, and counts as broken once it's 25% longer or another atom has gone into it. ICOHP (more negative for a stronger covalent bond, and not a bond energy) and the bond order ICOBI come from our DFT code's own, still provisional projection, and compare only between bonds of the same elements. Bader's charges are left out where their basins are in doubt. Löwdin's depend on the projection, and show only trends.", "added_atoms": [{"atoms": "6 F, bonded to 1 Ge", "height_over_those_Å": 1.63, "Bader_charge_e": -0.7, "Löwdin_charge_e": -0.46, "F–Ge": {"length_Å": 1.74, "ICOHP_eV": -7.0, "ICOBI": 0.69}}], "lowest_and_highest_added_atom_over_the_starting_top_Å": [1.18, 1.2], "mean_distance_to_the_nearest_like_added_atom_Å": {"F": 3.73}, "the_surface's_atoms": [{"atoms": "6 Ge, bonded to 1 F of the added atoms", "rise_Å": -0.03, "Bader_charge_e": [0.07, 0.7], "change_of_Löwdin_charge_e": 0.54, "back_bonds_an_atom": {"before": 3.0, "kept": 3.0}, "kept_back_bonds": {"to": "Ge", "length_Å": [2.5, 2.473], "ICOHP_eV": [-4.86, -5.1], "ICOBI": [0.904, 0.833]}}], "broken_back_bonds_in_the_cell": 0}, "levels_eV": {"about": "The edges are the highest filled and lowest empty levels on the mesh, from the vacuum over the top face. The whole slab's are often states of its untreated back. They are a thin slab's, which may be surface states, and aren't the bulk's ionisation energy or electron affinity.", "edges": {"r²SCAN+rVV10": {"before": {"whole_slab": [-4.97, -4.65]}, "after": {"whole_slab": [-6.68, -5.85]}}, "HSE06": {"before": {"whole_slab": [-5.07, -4.41]}, "after": {"whole_slab": [-6.93, -5.71]}}}, "rise_of_the_vacuum_level_over_the_held_atoms'_potential": {"r²SCAN+rVV10": 1.68, "RPBE": 1.66, "rev-vdW-DF2": 1.7, "HSE06": 1.82}}, "other_structures": {"others_that_r²SCAN+rVV10_relaxed_to_within_0.01_to_0.2_eV_a_cell": 1}, "structure": {"about": "Relaxed in r²SCAN+rVV10, in Cartesian Å, and without its 48 deepest atoms.", "cell": [[11.313, 0.0, 0.0], [0.0, 11.313, 0.0], [0.0, 0.0, 29.0]], "added": ["F 8.57 8.40 12.87", "F 11.24 5.73 12.87", "F 5.75 5.49 12.86", "F 0.16 11.22 12.86", "F 8.38 2.89 12.85", "F 2.76 8.59 12.85"], "others": ["Ge 5.31 0.35 11.76", "Ge 10.80 6.17 11.25", "Ge 9.01 7.96 11.25", "Ge 6.22 5.09 11.23", "Ge 0.56 10.75 11.23", "Ge 7.96 3.27 11.21", "Ge 2.39 9.01 11.21", "Ge 3.62 2.04 10.93", "Ge 4.28 10.07 10.07", "Ge 6.90 1.38 10.07", "Ge 9.85 4.28 10.02", "Ge 1.37 7.12 10.02", "Ge 4.30 4.19 10.02", "Ge 1.47 1.36 10.02", "Ge 7.12 7.02 10.01", "Ge 9.95 9.85 10.01", "Ge 5.65 8.51 8.72", "Ge 8.46 0.01 8.72", "Ge 2.82 5.65 8.68", "Ge 0.01 2.84 8.68", "Ge 8.49 5.66 8.48", "Ge 0.00 8.48 8.48", "Ge 2.86 11.29 8.48", "Ge 5.68 2.79 8.48"]}, "run_times": ["r²SCAN+rVV10 relaxation of the starting surface in our DFT code, with other functionals' single points (72 atoms): 644 s on 16 vCPUs (AMD EPYC).", "r²SCAN+rVV10 relaxations of a gas in our DFT code, with other functionals' single points, 8 runs (1 to 5 atoms): 29 to 1,851 s each on 8 vCPUs (AMD EPYC).", "r²SCAN+rVV10 relaxations with the treatment undone, in our DFT code (72 atoms): 218 s on 16 vCPUs (AMD EPYC 9755).", "r²SCAN+rVV10 relaxations of the surfaces that products leave behind, in our DFT code, with other functionals' single points (71 atoms): 2,861 s on 16 vCPUs (AMD EPYC).", "HSE06 single points in our DFT code, from r²SCAN+rVV10's states, 2 runs (71 to 78 atoms): 132 to 155 s each on one H200.", "basin hopping on the learned potentials PET-MAD-XS and PET-MAD-S (1.6), 2 runs (78 atoms): 880 to 1,009 s each on 16 vCPUs (AMD EPYC).", "r²SCAN+rVV10 relaxations of a coverage's candidates in our DFT code, with other functionals' single points (78 atoms): 7,009 s on 16 vCPUs (AMD EPYC).", "relaxations with a learned potential, and not DFT, 4 runs (78 atoms): 1 to 2 s each on one shared H100.", "r²SCAN+rVV10 relaxations of the surfaces that products leave behind, in our DFT code, with other functionals' single points (76 atoms): 10,218 s on 32 vCPUs (AMD EPYC).", "a look for atoms to remove, on the learned potential PET-MAD-S (1.6): 43 s on 32 vCPUs (AMD EPYC 9755)."]}